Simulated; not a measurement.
{"formula": "AgPdMoO5", "space_group": "C2/c", "property": "phonon spectrum", "method": {"name": "harmonic phonons by finite displacements in r²SCAN", "program": "Our DFT code for the forces and phonopy 4.13 for the interpolation, with our own scripts for the force constants and sums", "known_error": "In our tests of r²SCAN, 11 of 136 crystals with a measured structure had an imaginary mode, and in 7 crystals whose lowest mode was at 20i to 73i cm⁻¹, VASP's lay within 9 cm⁻¹ of it."}, "notes": ["The force constants are from frozen waves at 6 distinct wavevectors, on a superlattice that is at least 13 Å across.", "The electrons are smeared by 0.15 eV, which weakens any anomaly that comes from the Fermi surface.", "The zone's boundary is listed only where a wave doubles the cell.", "The k-points can move a metal's low modes far: in our tests a denser mesh raised one by half in one metal, and made a large imaginary one real in another.", "The spectrum is that of this magnetic state, and weak moments that the real metal lacks could hide an instability.", "The dispersion's lines are in the reciprocal axes of the conventional cell, and run from Γ up to the wave that doubles the primitive cell. A point with * is interpolated, which is least sure for the lowest branches, and can make a real mode imaginary.", "A negative frequency is an imaginary one.", "Wavevectors q are in the reciprocal axes of the conventional cell. After ≡ comes the shortest equivalent one.", "The remaining notes are on the crystal's structure and ground state.", "Without a U, r²SCAN can turn an insulating oxide or halide with moments into a metal.", "r²SCAN can give a metal moments that are too large, or that the real one lacks, and can choose the wrong order."], "caution": "Some of these results are doubtful; see the notes after them.", "values": {"has_imaginary_modes": true, "most_imaginary_frequency_cm-1": -116, "most_imaginary_at": "q = (1, 0, 0) ≡ (0, 1, 0)", "highest_frequency_cm-1": 910, "optical_frequencies_at_gamma_cm-1": [-105, -30, -25, 34, 45, 51, 58, 79, 87, 95, 103, 107, 137, 147, 162, 169, 172, 200, 204, 217, 233, 237, 246, 270, 300, 312, 340, 345, 351, 376, 386, 398, 408, 408, 499, 524, 659, 783, 802, 819, 825, 829, 845, 901, 906], "frequencies_at_zone_boundary_cm-1": {"q = (1, 0, 0) ≡ (0, 1, 0)": [-116, -20, -16, -14, 31, 42, 42, 47, 52, 53, 81, 94, 100, 102, 108, 141, 145, 168, 170, 177, 198, 210, 214, 226, 234, 244, 270, 301, 312, 336, 344, 349, 375, 388, 393, 412, 416, 498, 522, 659, 805, 805, 805, 821, 832, 844, 903, 905], "q = (1/2, 1/2, 0)": [-103, -58, -17, 38, 43, 44, 47, 53, 57, 58, 78, 87, 88, 118, 121, 123, 130, 161, 177, 193, 208, 209, 215, 216, 225, 254, 289, 289, 320, 326, 337, 346, 356, 379, 411, 415, 427, 497, 522, 659, 792, 798, 804, 829, 833, 846, 905, 905], "q = (1/2, 1/2, 1/2)": [-40, -21, 34, 44, 47, 50, 57, 65, 78, 79, 98, 101, 115, 120, 136, 140, 155, 158, 171, 174, 212, 214, 222, 226, 227, 228, 290, 294, 308, 320, 338, 340, 369, 375, 426, 428, 464, 468, 604, 606, 784, 802, 805, 811, 829, 839, 905, 908], "q = (0, 0, 1/2)": [27, 27, 42, 42, 47, 47, 59, 59, 91, 91, 94, 94, 111, 111, 137, 137, 152, 152, 173, 173, 195, 195, 221, 221, 243, 243, 295, 295, 307, 307, 346, 346, 384, 384, 412, 412, 465, 465, 606, 606, 796, 796, 814, 814, 827, 827, 907, 907], "q = (1, 0, 1/2) ≡ (0, 1, 1/2)": [29, 29, 32, 32, 54, 54, 57, 57, 89, 89, 97, 97, 116, 116, 135, 135, 153, 153, 177, 177, 198, 198, 221, 221, 243, 243, 293, 293, 310, 310, 342, 342, 385, 385, 411, 411, 467, 467, 604, 604, 790, 790, 815, 815, 834, 834, 906, 906]}, "dispersion_cm-1": {"(ζ, 0, 0)": {"ζ = 0": [-105, -30, -25, 0, 0, 0, 34, 45, 51, 58, 79, 87, 95, 103, 107, 137, 147, 162, 169, 172, 200, 204, 217, 233, 237, 246, 270, 300, 312, 340, 345, 351, 376, 386, 398, 408, 409, 499, 524, 659, 783, 802, 819, 825, 829, 845, 901, 906], "ζ = 1/2*": [-100, -57, -26, 32, 44, 44, 52, 54, 56, 58, 76, 80, 89, 120, 121, 124, 129, 160, 177, 192, 206, 209, 216, 219, 223, 253, 289, 290, 321, 326, 336, 346, 356, 379, 411, 415, 427, 497, 522, 659, 793, 798, 804, 826, 837, 844, 904, 907], "ζ = 1": [-116, -20, -16, -14, 31, 42, 42, 47, 52, 53, 81, 94, 100, 102, 108, 141, 145, 168, 170, 177, 198, 210, 214, 226, 234, 244, 270, 301, 312, 336, 344, 349, 375, 388, 393, 412, 416, 498, 522, 659, 805, 805, 805, 821, 832, 844, 903, 905]}, "(0, ζ, 0)": {"ζ = 0": [-105, -30, -25, 0, 0, 0, 34, 45, 51, 58, 79, 87, 95, 103, 107, 137, 147, 162, 169, 172, 200, 204, 217, 233, 237, 246, 270, 300, 312, 340, 345, 351, 376, 386, 398, 408, 409, 499, 524, 659, 783, 802, 819, 825, 829, 845, 901, 906], "ζ = 1/2*": [-111, -23, -22, -14, 11, 25, 39, 46, 50, 57, 85, 88, 96, 102, 109, 139, 147, 167, 167, 174, 198, 207, 223, 227, 233, 244, 270, 299, 312, 339, 344, 351, 375, 387, 395, 407, 416, 498, 523, 659, 792, 803, 814, 824, 831, 845, 903, 904], "ζ = 1": [-116, -20, -16, -14, 31, 42, 42, 47, 52, 53, 81, 94, 100, 102, 108, 141, 145, 168, 170, 177, 198, 210, 214, 226, 234, 244, 270, 301, 312, 336, 344, 349, 375, 388, 393, 412, 416, 498, 522, 659, 805, 805, 805, 821, 832, 844, 903, 905]}, "(0, 0, ζ)": {"ζ = 0": [-105, -30, -25, 0, 0, 0, 34, 45, 51, 58, 79, 87, 95, 103, 107, 137, 147, 162, 169, 172, 200, 204, 217, 233, 237, 246, 270, 300, 312, 340, 345, 351, 376, 386, 398, 408, 409, 499, 524, 659, 783, 802, 819, 825, 829, 845, 901, 906], "ζ = 1/4*": [14, 18, 27, 32, 34, 42, 53, 55, 67, 68, 84, 95, 96, 115, 120, 135, 142, 154, 167, 177, 193, 201, 214, 232, 233, 248, 280, 299, 306, 331, 344, 349, 380, 386, 406, 411, 429, 488, 553, 645, 788, 801, 816, 823, 828, 831, 905, 907], "ζ = 1/2": [27, 27, 42, 42, 47, 47, 59, 59, 91, 91, 94, 94, 111, 111, 137, 137, 152, 152, 173, 173, 195, 195, 221, 221, 243, 243, 295, 295, 307, 307, 346, 346, 384, 384, 412, 412, 465, 465, 606, 606, 796, 796, 814, 814, 827, 827, 907, 907]}}, "density_of_states": {"bin_width_cm-1": 50, "percent_of_modes": [9, 12, 9, 9, 10, 5, 8, 5, 6, 3, 1, 1, 1, 1, 0, 3, 9, 0, 4], "percent_imaginary": 4.0}, "mean_frequency_cm-1": null, "zero_point_energy_meV_per_atom": null, "vibrational_entropy_J_per_K_mol_atoms": null, "isochoric_heat_capacity_J_per_K_mol_atoms": null}, "structure": {"cell": {"a": 7.011, "b": 11.206, "c": 6.754, "beta": 111.61}, "sites": [["Ag", "4e", 0, 0.2791, 0.25], ["Pd", "4a", 0, 0, 0], ["Mo", "4e", 0, 0.623, 0.25], ["O", "4e", 0, 0.0782, 0.25], ["O", "8f", 0.0929, 0.2835, 0.5966], ["O", "8f", 0.1979, 0.4708, 0.9219]], "relaxed_in": "r²SCAN", "starting_structure": "a calculated one from the Alexandria database"}, "ground_state": {"method": "r²SCAN", "program": "our DFT code", "energy_above_hull_meV_per_atom": 111, "magnetic_order": "ferromagnetic", "kind_of_order_is_decided_in_this_method": false}, "notes_on_the_results": {"notes": ["The imaginary modes weren't calculated again with more k-points, although too few can make one where the bands are steep.", "There are imaginary modes at 4 of the 6 wavevectors that were calculated. The lowest calculated mode is 116i cm⁻¹ at the zone-boundary point q = (1, 0, 0) ≡ (0, 1, 0). It has 89% of its kinetic energy on O, and moves the atoms mostly along a. O moves furthest. So in r²SCAN the crystal would distort at 0 K, but that functional can invent such a mode in a magnetic metal. In our test it gave a stable ferromagnet (hcp Co) a mode of about 250i cm⁻¹ in two codes, where PBEsol has a real one at 266 cm⁻¹.", "The sums over the modes don't count as values, since they need every mode to be real. With every imaginary mode, which is 4.0% of all, taken as a real one of the same size, the sums over the zone give a mean frequency of 321 cm⁻¹, a zero-point energy of 59.7 meV per atom, and at 298 K an entropy of 28.6 and a heat capacity of 19.6 J/(K·mol of atoms). The lowest gap in the spectrum runs from 254 to 270 cm⁻¹.", "It's calculated as a metal, without LO–TO splitting, so if the real crystal has a gap, the top of each band of modes may be too low.", "The forces are those of its calculated ferromagnetic order at 0 K.", "The remaining notes are on the crystal's structure and ground state.", "The magnetic order is undecided, since the lowest states are too close to rank with confidence."]}, "run_times": {"this_property": ["Our DFT code, r²SCAN single point, 123 runs (spin-polarised): from 16 s (16 atoms, 192 k-points) to 4.2 min (32 atoms, 96 k-points) on 16 vCPUs, summing to 4.5 h.", "phonopy, phonon spectrum and thermal properties from given force constants (16 atoms): 3 s on 4 vCPUs (AMD EPYC).", "phonopy, phonon density of states from given force constants (16 atoms): 2 s on 4 vCPUs (AMD EPYC).", "phonopy, phonon dispersion from given force constants (16 atoms): 2 s on 4 vCPUs (AMD EPYC).", "Together these used 72 vCPU-hours."]}}